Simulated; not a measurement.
{"property": "adsorption energy", "adsorbate": "BCl3", "adsorbate_name": "boron trichloride", "adsorbate_formula": "BCl3", "surface": "a free monolayer of WS₂", "series": ["Adsorption of chlorinating gases on a free monolayer of WS₂, changing the gas", "Adsorption of BCl3 on layered materials, changing the material"], "definition": "The energy of the slab with one adsorbate, less those of the relaxed clean slab and the free adsorbate, so that a negative one means binding. It has no zero-point, thermal or spin–orbit term.", "method": "Plane-wave PAW DFT, with a dipole correction and Gaussian smearing of 0.01 eV, extrapolated to none. r²SCAN+rVV10 relaxed the slabs at a cutoff of 570 eV with a shifted 2×2 mesh. rev-vdW-DF2, RPBE-D3, HSE06-D3 and ωB97M-V are self-consistent single points on those structures, at 510 eV (570 for ωB97M-V). D3 is the dftd3 library's, with zero damping for RPBE and Becke–Johnson damping for HSE06. The free adsorbate is in a box, at Γ. The DFT code's cutoffs are the middle of a smooth edge, and its single points have its search for lower electronic states. The slab's runs have no spin, and that with the adsorbate was tested for a magnetic state.", "slab": "The sheet has the bulk crystal's lattice, and one atom is held so that it can't drift. Its cell has 32 S and 16 W, and one adsorbate on one side, which is 0.72 per nm².", "search": "The learned potential PET-MAD with D3 and another learned potential proposed poses from 208 starts and 48 further moves. DFT took a few steps in 10 trials, and went on to relax 4. The search was for the whole molecule, and didn't look for its reactions, whose products may lie much lower. Starts were put in contact, so a barrier may lie between the gas and a structure here.", "known_errors": "Against 9 measured energies of hydrocarbons, N₂ and CO on graphite or graphene, r²SCAN+rVV10 passed our check. It missed them by 0.01 eV on average (3% of their mean), and changes between like cases by 0.02 eV (7%). The other methods' errors in the energies were 6% in rev-vdW-DF2 and 6% in RPBE-D3. None of those adsorbates had B or Cl, so this case counts as unchecked. In 76 adsorptions of molecules on silicon and, less often, its oxide and nitride, mostly weak ones, the mean differences from our values corrected to CCSD(T) were 8% (0.05 eV) for r²SCAN+rVV10, 10% for rev-vdW-DF2, 12% for ωB97M-V, 15% for RPBE-D3 and 17% for HSE06-D3. In 70 random cases, two searches that were at least as thorough as this one differed by over 0.05 eV in five (by up to 1.2 eV, or about 50%), and in a sixth only one of them found a minimum with the molecule whole. So a lower structure is missed in a few per cent or more. In 25 cases, 1.3 to 2 times the area moved the energy by 0.02 eV on average (1%), and 0.19 at most. In 27 cases on nine crystalline faces, a slab half as thick again moved it by 0.01 eV on average (1%) and 0.08 at most, but on rutile TiO₂(110) the thickness moved it by up to 0.3 eV (12%).", "adsorption_energy_eV": {"r²SCAN+rVV10": -0.36, "rev-vdW-DF2": -0.34, "RPBE-D3": -0.39, "HSE06-D3": -0.56, "ωB97M-V": -0.44}, "agreement": "The 5 functionals agree on the sign. They span 0.22 eV, or 61% of r²SCAN+rVV10's value.", "in_r²SCAN+rVV10": {"geometry": {"about": "A bond here is a distance within 0.4 Å of the sum of two covalent radii, or 0.3 Å with H.", "binding": "No atom of it is within bonding distance of the surface, and it has no ordinary hydrogen bond.", "pair_that_comes_nearest_to_a_bond_ang": {"adsorbate Cl to surface S": 3.75}, "height_of_its_lowest_Cl_over_the_outermost_S_ang": 3.31, "its_most_changed_bonds_free_and_adsorbed_ang": {"B–Cl": [[1.739, 1.74], [1.739, 1.74], [1.739, 1.74]]}, "largest_move_in_the_slab_but_for_H_ang": {"S": 0.0}, "shortest_distance_to_its_periodic_images_ang": 9.67}, "parts_of_the_energy_eV": {"straining_the_slab": 0.0, "straining_the_adsorbate": 0.0, "joining_the_two_in_those_shapes": -0.36}, "rVV10's_term_within_the_whole_eV": -0.27, "bader_charges_e": {"net_on_the_adsorbate's_atoms": 0.0}, "dipole_of_the_free_adsorbate_debye": 0.0, "shift_of_the_vacuum_level_on_adsorption_eV": -0.03, "vibrations": {"about": "Harmonic and unscaled. The slab is fixed. Modes against the surface are rough, and those under 100 cm⁻¹ aren't listed.", "free_per_cm": [956, 953, 471, 455, 254, 254], "adsorbed_per_cm": [943, 943, 469, 446, 254, 254], "change_of_zero_point_energy_on_adsorption_eV": 0.01}, "structure": {"about": "In Å, from the slab's nearest atom, with z along the outward normal.", "cell_ang": [[12.682, 0.0, 0.0], [-6.341, 10.983, 0.0], [0.0, 0.0, 24.0]], "adsorbate": ["B -1.57 -0.95 3.32", "Cl -1.56 0.79 3.32", "Cl -3.08 -1.81 3.32", "Cl -0.06 -1.82 3.31"], "nearest_atoms_of_the_slab": ["S 0.00 0.00 0.00", "S -1.59 -2.75 0.00", "S -3.17 0.00 0.00", "S 1.58 -2.75 0.00", "S -4.76 -2.75 0.00", "S -1.59 2.74 0.00", "W 0.00 -1.83 -1.56", "W -3.17 -1.83 -1.56", "W -1.59 0.92 -1.56", "S 0.00 -5.49 0.00"]}}, "orbital_levels_from_the_vacuum_eV": {"about": "A thin slab's edges differ from a thick crystal's, and may be those of either face. An empty level within 1.2 eV of the vacuum is left out.", "r²SCAN+rVV10": {"clean_slab_over_the_whole_zone": {"highest_filled": -5.95, "lowest_empty": -3.98}, "free_adsorbate": {"highest_filled": -8.0, "lowest_empty": -2.4}, "clean_slab_on_the_mesh": {"highest_filled": -6.01, "lowest_empty": -3.9}, "with_the_adsorbate_on_the_mesh": {"highest_filled": -5.97, "lowest_empty": -3.86, "shares_of_those_on_the_adsorbate": [0.0, 0.0]}}, "HSE06": {"clean_slab_over_the_whole_zone": {"highest_filled": -6.12, "lowest_empty": -3.79}, "free_adsorbate": {"highest_filled": -8.71, "lowest_empty": -2.19}, "clean_slab_on_the_mesh": {"highest_filled": -6.19, "lowest_empty": -3.69}, "with_the_adsorbate_on_the_mesh": {"highest_filled": -6.17, "lowest_empty": -3.67, "shares_of_those_on_the_adsorbate": [0.0, 0.0]}}}, "runs_below": "They are those on the slab with its adsorbate, and any that ran out of memory. The references' had like inputs, and are left out with their warnings. The first steps were stopped after six on purpose, which the DFT code can call a failure.", "run_times": ["relaxations with a learned potential, and not DFT (52 atoms): 15 s on one shared H100.", "search for poses with the learned potential PET-MAD-S 1.6.0 and D3 (52 atoms): 337 s on 16 vCPUs (Intel Xeon).", "r²SCAN+rVV10 first steps from several poses in the DFT code, 3 runs (52 atoms): 272 to 473 s each on 8 vCPUs (AMD EPYC).", "r²SCAN+rVV10 relaxation, 2 runs (52 atoms): 37 to 526 s each on 8 vCPUs (AMD EPYC, Intel Xeon).", "r²SCAN+rVV10 forces at displaced structures, for vibrations, in the DFT code (52 atoms): 980 s on 8 vCPUs (AMD EPYC).", "r²SCAN+rVV10 single point, 2 runs (52 atoms): 163 to 209 s each on 8 vCPUs (AMD EPYC).", "rev-vdW-DF2 and RPBE single points (52 atoms): 38 s on 8 vCPUs (AMD EPYC).", "HSE06 single point (52 atoms): 15 s on one H200.", "ωB97M-V single point (52 atoms): 33 s on one H200."]}